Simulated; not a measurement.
{"formula": "Ca5VO6", "space_group": "C2/m", "property": "phonon spectrum", "method": {"name": "harmonic phonons by finite displacements in r²SCAN+U", "program": "The DFT code for the forces and phonopy 4.13 for the interpolation, with our own scripts for the force constants and sums", "known_error": "In our tests of r²SCAN on magnetic insulators, mostly with a U, the highest optical frequency at Γ, without any longitudinal shift, was typically 1% from the measured one and at worst 35% (17 crystals), and the entropy, which lacks the spins' part, up to 22% too low (4)."}, "notes": ["The force constants are from frozen waves at 6 distinct wavevectors, on a superlattice that is at least 11 Å across.", "The LO–TO splitting is from Born charges and ε∞ found by perturbation theory with PBEsol+U, on the crystal as relaxed in PBEsol+U, with a U of 2.4 eV on V, so the longitudinal modes and the highest frequency are less sure than the rest.", "The optical frequencies at Γ are without the shift of the longitudinal modes.", "The sums over the modes are given whether or not the crystal survives to each temperature, and leave out anharmonicity, thermal expansion and the spins' part.", "An instability between the calculated wavevectors could be missed, as could a weak one to a uniform strain.", "The Debye temperature is that of a Debye spectrum with the same mean frequency, and can lie far from the usual one, which rests on the sound waves.", "The dispersion's lines are in the reciprocal axes of the conventional cell, and run from Γ up to the wave that doubles the primitive cell. A point with * is interpolated, which is least sure for the lowest branches, and can make a real mode imaginary. At ζ = 0 the longitudinal modes have their shift for that direction.", "Wavevectors q are in the reciprocal axes of the conventional cell. After ≡ comes the shortest equivalent one.", "The remaining notes are on the crystal's structure and ground state.", "In our tests on oxides, the gap in r²SCAN with a U missed measured ones by 0.5 eV on average, and was about as often too wide as too narrow.", "r²SCAN+U can choose the wrong magnetic order, or give one to a crystal that really has none."], "caution": "The crystal's structure or ground state is in some doubt; see the notes after the results.", "structure": {"cell": {"a": 5.77, "b": 9.994, "c": 5.762, "beta": 109.48}, "sites": [["Ca", "2a", 0, 0, 0], ["Ca", "4g", 0, 0.3354, 0], ["Ca", "4h", 0, 0.167, 0.5], ["V", "2d", 0, 0.5, 0.5], ["O", "4i", 0.2591, 0, 0.7425], ["O", "8j", 0.2426, 0.339, 0.7448]], "relaxed_in": "r²SCAN+U (U = 1 eV on V)", "starting_structure": "a calculated one from the Alexandria database"}, "values": {"has_imaginary_modes": false, "highest_frequency_cm-1": 553, "optical_frequencies_at_gamma_cm-1": [189, 190, 198, 202, 207, 229, 234, 250, 252, 277, 277, 290, 290, 291, 299, 302, 309, 315, 321, 358, 363, 371, 371, 372, 372, 377, 380, 386, 411, 430, 433, 439, 493], "highest_longitudinal_frequency_at_gamma_cm-1": 552, "frequencies_at_zone_boundary_cm-1": {"q = (0, 0, 1/2)": [135, 135, 137, 138, 198, 200, 202, 225, 232, 234, 245, 249, 263, 269, 288, 291, 295, 296, 301, 304, 312, 323, 343, 356, 357, 372, 374, 378, 379, 386, 414, 430, 433, 439, 534, 553], "q = (1, 0, 0) ≡ (0, 1, 0)": [139, 147, 153, 154, 184, 185, 201, 201, 211, 220, 224, 246, 253, 256, 276, 282, 284, 301, 311, 320, 321, 322, 353, 360, 362, 369, 371, 375, 377, 382, 406, 423, 433, 488, 529, 529], "q = (1/2, 1/2, 0)": [147, 148, 154, 156, 192, 197, 205, 217, 219, 227, 234, 242, 249, 257, 279, 289, 292, 299, 308, 313, 320, 323, 329, 354, 360, 369, 371, 374, 376, 385, 427, 443, 447, 450, 521, 522], "q = (1/2, 1/2, 1/2)": [154, 159, 165, 170, 183, 187, 199, 199, 202, 209, 213, 215, 256, 272, 273, 284, 288, 290, 298, 299, 328, 333, 354, 358, 360, 367, 370, 371, 375, 378, 404, 448, 465, 487, 502, 511], "q = (1, 0, 1/2) ≡ (0, 1, 1/2)": [167, 175, 178, 179, 182, 187, 188, 189, 202, 207, 227, 229, 268, 277, 277, 287, 287, 291, 295, 306, 323, 327, 329, 354, 358, 367, 369, 372, 372, 384, 440, 447, 478, 480, 485, 486]}, "dispersion_cm-1": {"(ζ, 0, 0)": {"ζ = 0": [0, 0, 0, 190, 190, 199, 203, 208, 229, 234, 251, 252, 277, 280, 290, 291, 299, 302, 308, 315, 321, 338, 358, 363, 371, 371, 372, 374, 380, 386, 411, 430, 433, 439, 493, 552], "ζ = 1/2*": [134, 137, 176, 177, 184, 189, 201, 202, 215, 221, 239, 248, 256, 280, 280, 286, 292, 297, 298, 314, 319, 326, 326, 353, 362, 363, 368, 378, 380, 385, 421, 438, 446, 478, 487, 540], "ζ = 1": [139, 147, 153, 154, 184, 185, 201, 201, 211, 220, 224, 246, 253, 256, 276, 282, 284, 301, 311, 320, 321, 322, 353, 360, 362, 369, 371, 375, 377, 382, 406, 423, 433, 488, 529, 529]}, "(0, ζ, 0)": {"ζ = 0": [0, 0, 0, 189, 191, 198, 203, 207, 229, 235, 250, 252, 277, 277, 290, 291, 299, 301, 309, 315, 321, 345, 358, 363, 371, 372, 372, 377, 380, 386, 411, 425, 433, 439, 493, 552], "ζ = 1/2*": [75, 82, 126, 184, 189, 196, 209, 210, 212, 216, 241, 247, 258, 261, 277, 285, 294, 299, 312, 316, 336, 348, 357, 361, 364, 364, 371, 373, 383, 390, 396, 399, 457, 480, 489, 547], "ζ = 1": [139, 147, 153, 154, 184, 185, 201, 201, 211, 220, 224, 246, 253, 256, 276, 282, 284, 301, 311, 320, 321, 322, 353, 360, 362, 369, 371, 375, 377, 382, 406, 423, 433, 488, 529, 529]}, "(0, 0, ζ)": {"ζ = 0": [0, 0, 0, 189, 190, 198, 203, 208, 229, 234, 250, 252, 277, 290, 290, 291, 297, 299, 302, 315, 321, 342, 358, 363, 371, 372, 372, 375, 377, 386, 411, 430, 433, 439, 493, 552], "ζ = 1/4*": [73, 74, 120, 176, 177, 200, 202, 209, 226, 239, 246, 264, 265, 287, 291, 294, 294, 302, 310, 313, 316, 325, 345, 359, 360, 366, 374, 378, 382, 383, 414, 431, 432, 439, 515, 553], "ζ = 1/2": [135, 135, 137, 138, 198, 200, 202, 225, 232, 234, 245, 249, 263, 269, 288, 291, 295, 296, 301, 304, 312, 323, 343, 356, 357, 372, 374, 378, 379, 386, 414, 430, 433, 439, 534, 553]}}, "density_of_states": {"bin_width_cm-1": 40, "percent_of_modes": [0, 0, 2, 4, 13, 13, 8, 16, 11, 16, 5, 5, 4, 2]}, "mean_frequency_cm-1": 304, "mean_frequency_by_element_cm-1": {"Ca": 250, "V": 212, "O": 365}, "debye_temperature_of_the_mean_frequency_K": 584, "widest_gap_cm-1": 0, "zero_point_energy_meV_per_atom": 56.6, "vibrational_free_energy_meV_per_atom": {"50 K": 57, "100 K": 56, "200 K": 48, "298 K": 32, "600 K": -55, "1000 K": -228}, "vibrational_entropy_J_per_K_mol_atoms": {"50 K": 0.4, "100 K": 3.2, "200 K": 11.7, "298 K": 19.3, "600 K": 35.0, "1000 K": 47.4}, "isochoric_heat_capacity_J_per_K_mol_atoms": {"50 K": 1.5, "100 K": 7.6, "200 K": 16.9, "298 K": 20.7, "600 K": 23.8, "1000 K": 24.5}, "isochoric_specific_heat_at_298_K_J_per_g_K": 0.714, "mean_on_site_force_constant_N_per_m": {"Ca": 163, "V": 148, "O": 133}, "rms_displacement_along_one_axis_at_298_K_Å": {"Ca": 0.068, "V": 0.068, "O": 0.075}, "rms_displacement_along_one_axis_at_0_K_Å": {"Ca": 0.044, "V": 0.041, "O": 0.056}, "rms_displacement_by_axis_at_298_K_Å": {"Ca": {"a": 0.068, "b": 0.068, "c": 0.069}, "V": {"a": 0.067, "b": 0.068, "c": 0.067}, "O": {"a": 0.075, "b": 0.075, "c": 0.075}}}, "ground_state": {"method": "r²SCAN+U", "program": "dft", "energy_above_hull_meV_per_atom": 28, "magnetic_order": "antiferromagnetic"}, "notes_on_the_results": {"notes": ["The zone's boundary is listed only where a wave doubles the cell. The softest mode there has 47% of its kinetic energy on Ca, 37% on V and 16% on O, and moves the atoms mostly along b. V moves furthest.", "The spectrum has no gap wider than 6 cm⁻¹.", "The forces are those of its calculated antiferromagnetic order at 0 K.", "The remaining notes are on the crystal's structure and ground state.", "The lowest calculated mixture of competing phases rests on the fitted energy of V, with which that metal's compounds are usually off by 0.1 eV for each of its atoms, and seldom by over 0.3. Alloys and other metal-rich compounds of V are left out in r²SCAN+U, and one of them might lower the mixture."]}, "run_times": {"this_property": ["r²SCAN+U single point, 99 runs (spin-polarised): from 37 s (24 atoms, 96 k-points) to 2.6 min (48 atoms, 48 k-points) on 16 vCPUs, summing to 2.1 h.", "PBEsol+U single point (24 atoms, 30 k-points, spin-polarised): 17 s on 4 vCPUs (AMD EPYC).", "PBEsol+U single point (24 atoms, 147 k-points, spin-polarised): 17 s on 16 vCPUs (AMD EPYC).", "PBEsol+U relaxation (24 atoms, 30 k-points, spin-polarised, 5 steps): 11 s on 16 vCPUs (AMD EPYC).", "PBEsol+U single point with band energies, 3 runs (24 atoms, 147 k-points, spin-polarised): from 23 s (bands at 41 k-points) to 34 s (bands at 92 k-points) on 16 vCPUs (AMD EPYC), summing to 83 s.", "PBEsol+U DFPT permittivity and Born charges with their ground state (24 atoms, 48 k-points, 96-point k-mesh for the field's response in a reduced basis, spin-polarised): 4.8 min on 16 vCPUs (AMD EPYC).", "phonopy, phonon spectrum and thermal properties from given force constants (12 atoms): 3 s on 4 vCPUs (AMD EPYC).", "phonopy, phonon density of states from given force constants (12 atoms): 2 s on 4 vCPUs (AMD EPYC).", "phonopy, phonon dispersion from given force constants (12 atoms): 2 s on 4 vCPUs (AMD EPYC).", "Together these used 35 vCPU-hours."]}}